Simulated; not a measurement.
{"formula": "RbSrMnO4", "space_group": "P2_12_12_1", "property": "magnetic ground state among collinear orders", "method": {"name": "r²SCAN+U (U = 1.7 eV on Mn)", "program": "dft", "known_error": "On oxides and halides with a U in our tests, it told rightly whether a magnet has a net moment or is an antiferromagnet in 158 of 184, missed measured ordered moments by 0.3 μB on average, and gave an order to 10 of 11 that really have none. Its competing phases and elements may have used any of our builds. Put on one zero, their energies agreed within 0.13 meV per atom in nine of ten, but about one magnetic run in fifty ended in another state."}, "notes": ["The moments are spins alone, and a site's is that within a sphere whose radius is about 0.4 of its atom's shortest bond.", "A label such as O1 counts that element's sites, in the structure's order.", "In our tests on oxides, the gap in r²SCAN with a U missed measured ones by 0.5 eV on average, and was about as often too wide as too narrow."], "caution": "Some of these results are doubtful; see the notes after them.", "values": {"magnetic_order": "ferromagnetic", "kind_of_order_is_decided_in_this_method": false, "net_moment_μB_per_formula_unit": 2.0, "magnetisation_T": 0.21, "site_moments_μB": {"Mn": 1.54, "O1": 0.03, "O2": 0.04, "O4": 0.03}, "list_of_orders": [{"order": "parallel spins", "energy_meV_per_magnetic_atom": 0}, {"order": "spins opposed in all of the Mn–Mn pairs at 4.77 Å, all at 5.05 Å and none at 5.68 Å", "energy_meV_per_magnetic_atom": 0.0}, {"order": "spins opposed in all of the Mn–Mn pairs at 4.77 Å, half at 5.05 Å and half at 5.68 Å", "energy_meV_per_magnetic_atom": 0.1}, {"order": "spins opposed in half of the Mn–Mn pairs at 4.77 Å, all at 5.05 Å and half at 5.68 Å", "energy_meV_per_magnetic_atom": 0.2}]}, "structure": {"cell": {"a": 5.829, "b": 7.583, "c": 9.947}, "sites": [["Rb", "4a", 0.0094, 0.0971, 0.0828], ["Sr", "4a", 0.0191, 0.2511, 0.6958], ["Mn", "4a", 0.0165, 0.5255, 0.0826], ["O", "4a", 0.0075, 0.4409, 0.9246], ["O", "4a", 0.0754, 0.7415, 0.0656], ["O", "4a", 0.2332, 0.9863, 0.3354], ["O", "4a", 0.2439, 0.4445, 0.1692]], "relaxed_in": "r²SCAN+U (U = 1.7 eV on Mn)", "starting_structure": "a guess, made by putting other elements into another crystal's structure, and relaxing or resizing it with learned potentials"}, "ground_state": {"method": "r²SCAN+U", "program": "dft", "energy_above_hull_meV_per_atom": 0}, "notes_on_the_results": {"notes": ["By their coarse meshes of k-points, the list's energies can be several meV off.", "The lowest orders that were compared lie within 1 meV per magnetic atom of each other, so in this method the crystal would order only below about 10 K, if at all, unless other pairs of spins couple more strongly.", "The magnetic order is undecided, since the lowest states are too close to rank with confidence. One of them has opposed spins and no net moment, and the values are for another.", "This is the lowest state found from 13 collinear starts. The list's distances and energies, per Mn, are from rougher runs with fewer k-points, on the structure relaxed from parallel spins. With the full k-points, and relaxed only where that promised a gain, the best other state lies within 0.1 meV per Mn of it. The gap depends on the order: in r²SCAN+U and on the same k-points, another state, with opposed spins and no net moment, has a gap that is 0.13 eV wider. In the rougher runs, an opposed order at +0.6 meV per Mn has a gap in r²SCAN+U that is 0.30 eV wider than parallel spins'. The list leaves out further states, from +0.4 up.", "The electrons with a U may settle in several states, and this is the lowest that a search found in this cell."]}}